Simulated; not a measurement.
{"subject": "Segregation of Mo in place of W to the (103)[010] symmetric tilt boundary of WSi2 (C11b)", "series": ["Guests in place of W at the (103)[010] symmetric tilt boundary of WSi2 (C11b), in which the guest changes", "Mo in place of W at the grain boundaries of WSi2 (C11b), in which the boundary changes"], "method": "Plane-wave PAW r²SCAN, at a cutoff of 450 eV, with no spin–orbit coupling, zero-point energy or entropy. The periodic cell has 210 sites and one guest for every 1.00 nm² of the boundary, 10.1 Å from its images. Its size is fixed, and its second boundary, whose atoms are held, is 14.2 Å away. The learned potential PET-MAD proposed forms at the boundary from 24 starts. r²SCAN relaxed 2 of those forms, mostly the likeliest to be lowest. The perfect crystal, in a cell of 81 sites, was searched likewise. Throughout, the perfect crystal included, the guest replaces one W atom. It may prefer another sort of site, which isn't compared here. A guest beside a vacancy wasn't tried, and a large one may lie lower there. Relaxations ran to 0.015 eV/Å, looser than the program's default, on 4 k-points with a Gaussian smearing of 0.25 eV. Each energy is a single point on 19 k-points, at a smearing of 0.15 eV, with a search for lower electronic states, extrapolated to no smearing. In those the program solves a few k-points and interpolates to the rest, which isn't its default, and the search's trials take a coarser mesh. The other cells' meshes are about as dense. The other methods are such single points on r²SCAN's lowest structures, scaled to their own volume of WSi2: PBEsol (330 eV, lengths × 0.9988) and RPBE (330 eV, lengths × 1.011). Neighbours are an element's atoms up to 1.25 times as far as its nearest. A segregation energy is a form's energy less that of the guest's lowest form in the perfect crystal, so a negative one means that the boundary binds it. The perfect crystal's lowest form was also relaxed in r²SCAN in a cell of 432 sites. That changes its lowest energy by +0.00 eV in r²SCAN, +0.01 eV in PBEsol and +0.01 eV in RPBE, and the segregation energies count from there. Whether the guest would dissolve or precipitate isn't tested.", "known_errors": "In our tests on 6 cases in conducting compounds, twice the area moved the lowest segregation energy by 0.03 eV on average (3% of the mean size, and at most 0.05 eV), and the change in the work of separation by 0.02 eV on average (2% of the mean size, and at most 0.03 eV). Harder searches on other potentials found a form over 0.05 eV lower, in the bulk or at the boundary, in 1 of 20 random cases, and on the faces in 1 of 20. The wider cells were of NiAl, RuAl and TiN, the searches were in those, ZrN and TaN, and neither had a silicide or an antisite. In MoSi2 and WSi2 a defect's energy can converge slowly with the cell's size. So a weak binding's sign may differ at a lower coverage. ", "lab_check": "Too few measurements could be compared to pass or fail our segregation energies in conducting compounds. Against the only one, a loosely measured free energy in NiAl, r²SCAN bound the guest too strongly, by 438% of the measured size.", "clean_boundary": {"method": "r²SCAN", "crystal": "C11b", "disorientation_deg": 78.16, "energy_J_m2": 0.89, "excess_volume_A": 0.03, "work_of_separation_J_m2": 4.23, "roomiest_hole_radius_A": 1.75, "roomiest_hole_radius_in_the_bulk_A": 1.74, "repeat_in_coincidence_cells": 1, "found_by": "A search of 1,704 trials on interatomic potentials, ranked by the learned PET-MAD, varied the grains' slide, the boundary's number of atoms and its repeat, at the crystal's composition. r²SCAN relaxed the lowest candidates, and this is the lowest of those that ended soundly, or the simplest that ties with it."}, "in_the_perfect_crystal": [{"form": "in place of W", "r²SCAN": {"site_without_the_guest": {"neighbours": "10 Si at a mean 2.61 Å and 4 W at a mean 3.21 Å", "Voronoi_volume_A3": 13.4}, "guest_to_neighbours_A": {"Si": [2.61, 2.61, 2.61, 2.61, 2.61, 2.61, 2.61, 2.61, 2.61, 2.61], "W": [3.21, 3.21, 3.21, 3.21]}, "guest_Voronoi_volume_A3": 13.3, "largest_move_of_the_host_A": 0.0, "guest_Bader_charge_e": 0.18}}], "at_the_boundary": [{"form": "in place of W, 2.0 Å from the plane", "such_places_per_nm2": 10.05, "r²SCAN": {"site_without_the_guest": {"neighbours": "10 Si at a mean 2.62 Å and 4 W at a mean 3.21 Å", "Voronoi_volume_A3": 13.5}, "guest_to_neighbours_A": {"Si": [2.6, 2.6, 2.6, 2.6, 2.61, 2.61, 2.61, 2.64, 2.64, 2.64], "W": [3.19, 3.21, 3.21, 3.22]}, "guest_Voronoi_volume_A3": 13.4, "largest_move_of_the_host_A": 0.02, "guest_Bader_charge_e": 0.19, "segregation_energy_eV": -0.03}}, {"form": "in place of W, on the plane", "such_places_per_nm2": 5.02, "r²SCAN": {"site_without_the_guest": {"neighbours": "10 Si at a mean 2.61 Å and 4 W at a mean 3.22 Å", "Voronoi_volume_A3": 13.3}, "guest_to_neighbours_A": {"Si": [2.58, 2.58, 2.6, 2.6, 2.62, 2.62, 2.62, 2.62, 2.62, 2.62], "W": [3.21, 3.21, 3.22, 3.22]}, "guest_Voronoi_volume_A3": 13.3, "largest_move_of_the_host_A": 0.02, "guest_Bader_charge_e": 0.15, "segregation_energy_eV": -0.02}}], "lowest_form": {"segregation_energy_eV": {"r²SCAN": -0.03, "PBEsol": -0.03, "RPBE": -0.03}, "agreement": "In r²SCAN, PBEsol and RPBE the value is within 0.05 eV of zero."}, "cohesion": {"method": "The cell is parted at the weakest cut that was found for the clean boundary (others may be as weak) by 13 Å of vacuum, with a dipole correction, and relaxed. The change in the work of separation is the guest's energy on the faces less that in its lowest form at the boundary (Rice and Wang's measure), so a positive one strengthens it and a negative one embrittles it. This is ideal brittle parting, with no plasticity, and it matters only as far as the guest gathers there. r²SCAN relaxed 2 of the potential's forms on the faces.", "lab_check": "Too few measurements could be compared to pass or fail our changes to cohesion in conducting compounds. r²SCAN had the right sign for 0 of 2 guests that mechanical tests find to strengthen NiAl's boundaries, or for 2 of 2 with the guest left where the cut finds it. No other compound was checked.", "with_the_guest_in_its_lowest_form_on_or_just_under_either_face": {"form": "in place of W, 0.1 Å beneath the outermost plane of a face that ends in Si and W", "r²SCAN": {"site_without_the_guest": {"neighbours": "7 Si at a mean 2.54 Å and 3 W at a mean 3.19 Å"}, "guest_to_neighbours_A": {"Si": [2.5, 2.52, 2.52, 2.54, 2.54, 2.6, 2.6], "W": [3.15, 3.23, 3.23]}, "largest_move_of_the_host_A": 0.03, "guest_Bader_charge_e": 0.17, "change_in_work_function_eV": 0.0, "segregation_energy_eV": -0.22}, "change_in_work_of_separation_eV_per_guest": {"r²SCAN": -0.19, "PBEsol": -0.17, "RPBE": -0.18}, "at_this_coverage": {"r²SCAN": {"J_m2": -0.03, "percent_of_the_clean_work": -0.7}}, "agreement": "The methods agree on the sign. In r²SCAN, PBEsol and RPBE it lowers the work of separation of the boundary. They span 0.02 eV, or 11% of the largest."}, "with_the_guest_left_where_that_cut_finds_it": "the same form"}, "structure": {"about": "The lowest form at the boundary, relaxed in r²SCAN, in Å, from the guest outwards. The boundary is normal to z.", "cell": [[8.029, -6.199, 0.0], [8.029, 6.199, 0.0], [0.0, 0.0, 28.349]], "atoms": "Mo 0.00 0.00 0.00; Si 1.60 0.42 -2.00; Si -1.60 0.42 -2.00; Si 1.60 2.05 0.02; Si -1.60 2.05 0.02; Si 0.00 -1.66 -2.02; Si 1.60 -2.06 0.02; Si -1.60 -2.06 0.02; Si 0.00 1.67 2.04; Si 1.61 -0.47 2.05; Si -1.61 -0.47 2.05; W 0.00 2.48 -2.00; W 3.21 0.00 0.01; W -3.21 0.00 0.01; W 0.00 -2.49 2.05; W 0.00 0.00 4.08; Si 0.00 0.83 -4.04; Si 3.21 -1.66 -2.01; Si 0.00 4.14 0.02; Si -3.21 -1.66 -2.01; Si 0.00 -4.15 0.02; Si 3.21 1.66 2.05; Si -3.21 1.66 2.05; W 1.61 -1.22 -4.03; W -1.61 -1.22 -4.03; W 1.60 -3.72 -2.01; W -1.61 -3.72 -2.01; W 3.21 2.48 -2.00; W -3.21 2.48 -2.00; W 1.61 3.71 2.05; W -1.61 3.71 2.05; W 3.21 -2.49 2.05; W -3.21 -2.49 2.05; Si 1.61 2.05 4.07; Si -1.61 2.05 4.07; Si 1.61 -2.06 4.07; Si -1.61 -2.06 4.07; Si 0.00 -3.28 -4.02; W -3.21 0.00 4.09; W 3.21 0.00 4.09; Si 1.61 2.91 -4.02; Si -1.61 2.91 -4.02; Si 1.61 4.54 -2.01; Si -1.61 4.54 -2.01; Si 3.21 0.83 -4.03; Si -3.21 0.83 -4.03; Si 1.61 -4.54 2.05; Si -1.61 -4.54 2.05; Si 4.82 0.43 -2.00; Si -4.82 0.43 -2.00; Si 4.82 2.06 0.02; Si -4.82 2.06 0.02; Si 4.82 -2.06 0.02; Si -4.82 -2.06 0.02; Si 4.82 -0.47 2.05; Si -4.82 -0.47 2.05; Si 0.00 4.14 4.08; Si 0.00 -4.15 4.07; Si 0.00 5.73 2.05; Si 0.00 -0.79 -6.04; Si 3.21 -3.29 -4.02; Si -3.21 -3.29 -4.02; Si 0.00 -5.77 -2.00; Si 1.60 0.43 6.10; Si -1.61 0.43 6.10; Si 0.00 -1.66 6.11; W 1.61 1.27 -6.05; W -1.61 1.27 -6.05; W 4.82 -1.22 -4.03; W -4.82 -1.22 -4.03; W 0.00 4.98 -4.03; W 6.42 0.00 0.00; W -6.42 0.00 0.00; W 0.00 2.48 6.10; Si 4.82 2.05 4.07; Si -4.82 2.05 4.07; Si 4.82 -2.06 4.08; Si -4.82 -2.06 4.08; Si -3.21 -0.79 -6.04; Si 3.21 -0.79 -6.04; Si 1.61 -2.87 -6.06; Si -1.61 -2.87 -6.06; Si 0.00 3.33 -6.06; Si 3.21 -1.66 6.11; Si -3.21 -1.66 6.11; W 1.61 -3.72 6.10; W -1.61 -3.72 6.10; W 3.21 2.48 6.10; W -3.21 2.48 6.10; W -6.42 0.00 4.09; W 6.42 0.00 4.09; Si 3.21 3.33 -6.06; Si -3.21 3.33 -6.06; Si 6.42 0.84 -4.04; Si -6.42 0.84 -4.04; Si 1.61 4.54 6.11; Si -1.61 4.54 6.11; Si 4.82 0.43 6.10; Si -4.82 0.43 6.10; W 0.00 -4.93 -6.05; W 4.82 1.27 -6.05; W -4.82 1.27 -6.05; Si 0.00 0.84 8.13; Si 0.00 1.70 -8.06; Si -1.61 -0.38 -8.08; Si 1.61 -0.38 -8.08; W 1.60 -1.22 8.12; W -1.61 -1.22 8.12; Si 0.00 -5.77 6.10; W 0.00 -2.44 -8.07; Si 0.00 -3.28 8.11; Si 1.61 2.91 8.11; Si -1.61 2.91 8.11; Si 3.21 0.84 8.13; Si -3.21 0.84 8.13; Si -3.21 1.70 -8.06; Si 3.21 1.70 -8.06; Si -6.42 -0.79 -6.04; Si 6.42 -0.79 -6.04; W -3.21 -2.44 -8.07; W 3.21 -2.44 -8.07; W -1.61 3.76 -8.07; W 1.61 3.76 -8.07; Si 3.21 -3.28 8.11; Si -3.21 -3.28 8.11; Si -1.61 -4.50 -8.06; Si 1.61 -4.50 -8.06; Si -4.82 -0.38 -8.08; Si 4.82 -0.38 -8.08; W 4.82 -1.22 8.13; W -4.82 -1.22 8.13; W 0.00 4.98 8.12; Si 0.00 5.82 -8.08; W 0.00 0.05 -10.08; Si 0.00 -0.79 10.14; W 1.61 1.27 10.14; W -1.61 1.27 10.14; Si 6.42 0.84 8.13; Si -6.42 0.84 8.13; Si -1.61 -2.01 -10.10; Si 1.61 -2.01 -10.10; Si -1.61 2.11 -10.10; Si 1.61 2.11 -10.10; W 3.21 0.05 -10.08; W -3.21 0.05 -10.08; Si 3.21 -0.79 10.14; Si -3.21 -0.79 10.14; Si 1.61 -2.87 10.16; Si -1.61 -2.87 10.16; Si 0.00 3.33 10.16; Si 0.00 -4.09 -10.10; Si 0.00 4.19 -10.10; Si 3.21 3.33 10.16; Si -3.21 3.33 10.16; W 0.00 -4.93 10.14; W 4.82 1.27 10.14; W -4.82 1.27 10.15; Si -4.82 -2.01 -10.10; Si 4.82 -2.01 -10.10; Si -4.82 2.11 -10.10; Si 4.82 2.11 -10.10; W -6.42 0.05 -10.08; W 6.42 0.05 -10.08; Si 6.42 -0.79 10.14; Si -6.42 -0.79 10.14; Si 0.00 -1.62 -12.13; Si 1.61 0.51 -12.13; Si -1.61 0.51 -12.13; Si 0.00 1.70 12.16; Si 1.61 -0.38 12.17; Si -1.61 -0.38 12.17; W 0.00 2.53 -12.13; W 0.00 -2.44 12.17; Si 3.21 -1.62 -12.13; Si -3.21 -1.62 -12.13; Si 3.21 1.70 12.16; Si -3.21 1.70 12.16; W 1.61 -3.67 -12.13; W -1.61 -3.67 -12.13; W 3.21 2.53 -12.13; W -3.21 2.53 -12.13; W 3.21 -2.44 12.17; W -3.21 -2.44 12.17; W 1.61 3.76 12.17; W -1.61 3.76 12.17; Si 4.82 0.51 -12.13; Si -4.82 0.51 -12.13; Si 1.61 4.58 -12.13; Si -1.61 4.58 -12.13; Si 1.61 -4.50 12.16; Si -1.61 -4.50 12.16; Si 4.82 -0.38 12.17; Si -4.82 -0.38 12.17; Si 0.00 -5.69 -12.13; Si 0.00 5.82 12.17; W 0.00 0.05 -14.17; Si 1.61 -2.01 -14.15; Si -1.61 -2.01 -14.15; Si 1.61 2.11 -14.16; Si -1.61 2.11 -14.16; W 3.21 0.05 -14.17; W -3.21 0.05 -14.17; Si 0.00 -4.09 -14.16; Si 0.00 4.19 -14.15; Si 4.82 -2.01 -14.15; Si -4.82 -2.01 -14.15; Si 4.82 2.11 -14.16; Si -4.82 2.11 -14.16; W 6.42 0.05 -14.17; W -6.42 0.05 -14.17"}, "run_times": ["relaxations with the learned potential PET-MAD, which propose the guest's sites, 3 runs (81 to 210 atoms): 63 to 227 s each on 16 vCPUs (AMD EPYC).", "r²SCAN relaxation, 7 runs (81 to 210 atoms): 49 to 837 s each on 8 vCPUs (AMD EPYC, Intel Xeon).", "r²SCAN single point, with a search for lower electronic states, in the DFT code, 4 runs (81 atoms): 245 to 463 s each on 8 vCPUs (AMD EPYC, Intel Xeon).", "PBEsol stresses of the perfect crystal, for its lattice, in the DFT code (3 atoms): 22 s on 16 vCPUs (AMD EPYC).", "PBEsol single point, with a search for lower electronic states, in the DFT code, 4 runs (81 atoms): 85 to 254 s each on 8 vCPUs (AMD EPYC, Intel Xeon).", "RPBE stresses of the perfect crystal, for its lattice, in the DFT code (3 atoms): 25 s on 16 vCPUs (AMD EPYC).", "RPBE single point, with a search for lower electronic states, in the DFT code, 4 runs (81 atoms): 80 to 147 s each on 8 vCPUs (AMD EPYC).", "r²SCAN single point, with a search for lower electronic states, in the DFT code, 3 runs (210 atoms): 839 to 934 s each on 16 vCPUs (AMD EPYC, Intel Xeon).", "PBEsol single point, with a search for lower electronic states, in the DFT code, 2 runs (210 atoms): 756 to 919 s each on 16 vCPUs (Intel Xeon, Intel Xeon 6975P-C).", "RPBE single point, with a search for lower electronic states, in the DFT code, 2 runs (210 atoms): 478 to 630 s each on 16 vCPUs (Intel Xeon, Intel Xeon 6975P-C).", "r²SCAN relaxation, 3 runs (210 to 432 atoms): 13 to 16 s each on one H100.", "r²SCAN relaxation, 2 runs (210 atoms): 413 to 433 s each on 16 vCPUs (AMD EPYC 9755, Intel Xeon 6975P-C).", "r²SCAN single point, with a search for lower electronic states, in the DFT code, 4 runs (210 to 432 atoms): 56 to 65 s each on one H100.", "PBEsol single point, with a search for lower electronic states, in the DFT code, 4 runs (210 to 432 atoms): 29 to 33 s each on one H100.", "RPBE single point, with a search for lower electronic states, in the DFT code, 4 runs (210 to 432 atoms): 30 to 34 s each on one H100."]}